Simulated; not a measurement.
{"formula": "NiPt6Ga2", "space_group": "C2/m", "property": "relaxed structure and formation energy", "method": {"name": "r²SCAN", "program": "our DFT code", "known_error": "On magnetic metals in our tests, it missed measured formation enthalpies by 0.08 eV per atom and volumes by 2% on average. Its competing phases and elements may have used any of our builds. Put on one zero, their energies agreed within 0.13 meV per atom in nine of ten, but about one magnetic run in fifty ended in another state."}, "notes": ["A learned potential took the relaxation's first steps, and DFT finished it. No distortion of lower symmetry was looked for, except any that an order of spins or orbitals brings, so the crystal may be unstable against one.", "The values with spin–orbit coupling rest on a further run, with no atom moved and the spins started along c. All the others leave it out. In our tests on six compounds, our DFT code and VASP differed by 0.01 eV per atom on average in the coupling's effect on the formation energy.", "The hull is built from a list of measured and predicted phases of these elements, in the same method. Most of those were relaxed by a learned potential and then loosely by DFT, which in a few left the potential's cell as it was.", "In our tests the cohesive energies of 22 transition metals missed by 0.4 eV per atom on average, and a compound carries its elements' errors in proportion.", "The states at the Fermi level are averaged over about 0.1 eV.", "A label such as Pt1 counts that element's sites, in the structure's order.", "The formation energy is relative to ferromagnetic fcc Ni, fcc Pt and α-Ga.", "Our list of phases has no other structure of this formula, so none was compared.", "r²SCAN can give a metal moments that are too large, or that the real one lacks, and can choose the wrong order."], "values": {"formation_energy_eV_per_atom": -0.372, "energy_above_hull_meV_per_atom": 66, "cohesive_energy_eV_per_atom": 5.31, "band_gap_eV": 0.0, "states_at_fermi_level_per_eV_per_atom": 0.59, "unenhanced_sommerfeld_coefficient_mJ_per_K2_per_mol_of_atoms": 1.39, "density_g_per_cm3": 17.24, "volume_Å3_per_atom": 14.64, "magnetic_order": "antiferromagnetic", "kind_of_order_is_decided_in_this_method": true, "net_moment_μB_per_formula_unit": 0.0, "formation_energy_with_spin_orbit_eV_per_atom": -0.346, "band_gap_with_spin_orbit_eV": 0.0, "states_at_fermi_level_with_spin_orbit_per_eV_per_atom": 0.6, "dimensions_of_bonding": 3, "is_polar": false, "nearest_neighbours_Å": {"Pt–Ga": 2.55, "Ni–Pt": 2.57}, "neighbours": {"Ni": "8 Pt (2 at 2.57, 4 at 2.60 and 2 at 2.84 Å) and 4 Ga at 2.84 Å [cuboctahedron]", "Pt1": "1 Ni at 2.57 Å, 3 Ga (1 at 2.65 and 2 at 2.71 Å) and 8 Pt at 2.74 to 2.92 Å [cuboctahedron]", "Pt2": "3 Ga (1 at 2.65 and 2 at 2.70 Å) and 9 Pt at 2.72 to 2.87 Å [cuboctahedron]", "Pt3": "4 Ga (1 at 2.55, 1 at 2.66 and 2 at 2.95 Å), 3 Ni (2 at 2.60 and 1 at 2.84 Å) and 5 Pt (2 at 2.73, 2 at 2.77 and 1 at 2.87 Å)", "Ga": "10 Pt at 2.55 to 2.95 Å and 2 Ni at 2.84 Å [cuboctahedron]"}, "lowest_mixture_of_other_formulas": [{"formula": "Pt3Ga", "space_group": "P4/mbm", "share_of_atoms": 0.667, "formation_energy_eV_per_atom": -0.48, "structure_is_from": "the Materials Project"}, {"formula": "Pt2NiGa", "space_group": "P4/mmm", "share_of_atoms": 0.222, "formation_energy_eV_per_atom": -0.468, "structure_is_from": "OQMD"}, {"formula": "NiPt", "space_group": "P4/mmm", "share_of_atoms": 0.111, "formation_energy_eV_per_atom": -0.132, "structure_is_from": "the Materials Project"}], "energy_above_that_mixture_meV_per_atom": 66}, "structure": {"cell": {"a": 8.532, "b": 4.015, "c": 8.064, "beta": 107.43}, "sites": [["Ni", "2a", 0, 0, 0], ["Pt", "4i", 0.0031, 0, 0.6818], ["Pt", "4i", 0.3331, 0, 0.4395], ["Pt", "4i", 0.348, 0, 0.0885], ["Ga", "4i", 0.3284, 0, 0.7663]], "relaxed_in": "r²SCAN", "before_relaxation": {"source": "a calculated one from the Alexandria database", "space_group": "C2/m", "cell": {"a": 8.576, "b": 4.053, "c": 8.16, "beta": 107.66}, "sites": [["Ni", "2a", 0, 0, 0], ["Pt", "4i", 0.0057, 0, 0.6794], ["Pt", "4i", 0.3323, 0, 0.4419], ["Pt", "4i", 0.3443, 0, 0.0915], ["Ga", "4i", 0.3326, 0, 0.772]]}}, "run_times": {"relaxation_and_ground_state": ["The learned potential PET-OMat, first guess at the structure, which DFT may not use (9 atoms): 9 s on 4 vCPUs (AMD EPYC).", "Our DFT code, r²SCAN single point, 3 runs (9 atoms): from 20 s (240 k-points, light settings) to 36 s (240 k-points, spin-polarised, light settings) on 4 vCPUs (Intel Xeon), summing to 82 s.", "Our DFT code, r²SCAN single point, 11 runs (spin-polarised): from 10 s (9 atoms, 288 k-points, light settings) to 80 s (18 atoms, 144 k-points, light settings) on 16 vCPUs, summing to 5.4 min.", "Our DFT code, r²SCAN relaxation, 2 runs (spin-polarised, 5 steps): 44 s (9 atoms, 288 k-points) and 47 s (18 atoms, 392 k-points) on 16 vCPUs.", "Our DFT code, r²SCAN single point with band energies (18 atoms, 392 k-points, bands at 232 k-points, spin-polarised): 84 s on 16 vCPUs (AMD EPYC).", "Our DFT code, r²SCAN single point with density of states (18 atoms, 98 k-points, 784-point k-mesh for the density of states, spin-polarised): 50 s on 16 vCPUs (Intel Xeon).", "Our DFT code, r²SCAN+SOC single point with density of states (18 atoms, 98 k-points, 784-point k-mesh for the density of states): 5.1 min on 16 vCPUs (Intel Xeon).", "Together these used 3.9 vCPU-hours."]}}